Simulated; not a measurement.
{"formula": "Cs2IrBrCl5", "space_group": "I4mm", "property": "relaxed structure and formation energy", "method": {"name": "r²SCAN+rVV10", "program": "Our DFT code, and our DFT code for spin–orbit coupling, in r²SCAN's locally collinear form"}, "notes": ["A learned potential took the relaxation's first steps, and DFT finished it. No distortion of lower symmetry was looked for, except any that an order of spins or orbitals brings, so the crystal may be unstable against one.", "The values with spin–orbit coupling rest on a further run, with no atom moved and the spins started along c. All the others leave it out. In our tests on six compounds, our DFT code and VASP differed by 0.01 eV per atom on average in the coupling's effect on the formation energy.", "The hull is built from a list of measured and predicted phases of these elements, in the same method. Most of those were relaxed by a learned potential and then loosely by DFT, which in a few left the potential's cell as it was.", "In our tests the cohesive energies of 22 transition metals missed by 0.4 eV per atom on average, and a compound carries its elements' errors in proportion.", "A label such as Cl1 counts that element's sites, in the structure's order.", "The formation energy is relative to bcc Cs, fcc Ir, solid Br₂ and Cl₂ molecules.", "Our list of phases has no other structure of this formula, so none was compared.", "Its gap is called direct or indirect in the zone of the magnetic cell, which is twice as large as the crystal's primitive cell and folds its bands.", "Its two gaps alone don't show whether spin–orbit coupling has inverted the bands.", "Without a U, the gap in r²SCAN+rVV10 of a compound with moments on an open d shell can be several times too narrow.", "The magnetic orders were compared without spin–orbit coupling, which is strong on Ir, and can change which is lowest.", "r²SCAN+rVV10 can choose the wrong magnetic order, or give one to a crystal that really has none."], "caution": "Some of these results are doubtful; see the notes after them.", "structure": {"cell": {"a": 7.3, "c": 9.933}, "sites": [["Cs", "4b", 0, 0.5, 0], ["Ir", "2a", 0, 0, 0.2494], ["Br", "2a", 0, 0, 0.001], ["Cl", "2a", 0, 0, 0.4848], ["Cl", "8c", 0.2266, 0.2266, 0.2498]], "relaxed_in": "r²SCAN+rVV10", "before_relaxation": {"source": "a calculated one from the Alexandria database", "space_group": "I4mm", "cell": {"a": 7.589, "c": 10.426}, "sites": [["Cs", "4b", 0, 0.5, 0], ["Ir", "2a", 0, 0, 0.2495], ["Br", "2a", 0, 0, 0.0104], ["Cl", "2a", 0, 0, 0.4754], ["Cl", "8c", 0.2191, 0.2191, 0.25]]}}, "values": {"formation_energy_eV_per_atom": -1.488, "energy_above_hull_meV_per_atom": null, "cohesive_energy_eV_per_atom": 3.4, "band_gap_eV": 0.19, "gap_is_direct": false, "least_direct_gap_eV": 0.28, "density_g_per_cm3": 4.49, "volume_Å3_per_atom": 29.41, "magnetic_order": "antiferromagnetic", "kind_of_order_is_decided_in_this_method": false, "net_moment_μB_per_formula_unit": 0.0, "formation_energy_with_spin_orbit_eV_per_atom": -1.516, "band_gap_with_spin_orbit_eV": 0.42, "dimensions_of_bonding": 3, "is_polar": true, "nearest_neighbours_Å": {"Ir–Cl": 2.34, "Ir–Br": 2.47, "Cs–Cl": 3.59}, "neighbours": {"Cs": "10 Cl (8 at 3.59 and 2 at 3.65 Å) and 2 Br at 3.65 Å [CsCl₁₀Br₂ cuboctahedron]", "Ir": "5 Cl at 2.34 Å and 1 Br at 2.47 Å [IrCl₅Br octahedron]", "Br": "1 Ir at 2.47 Å and 4 Cs at 3.65 Å", "Cl1": "1 Ir at 2.34 Å and 4 Cs at 3.65 Å", "Cl2": "1 Ir at 2.34 Å and 4 Cs at 3.59 Å"}, "lowest_mixture_of_other_formulas": null, "energy_above_that_mixture_meV_per_atom": null}, "notes_on_the_results": {"notes": ["The magnetic order is undecided, since the lowest states are too close to rank with confidence.", "In its magnetic order, a distortion strains the crystal by up to 0.4%, which is averaged out in the structure that is given.", "Spin–orbit coupling takes its largest spin moment from 0.55 to 0.16 μB.", "The two runs' gaps are 0.42 eV with the coupling and 0.20 eV without it. The gap with the coupling is given as it stands, so its difference from the ground state's own gap includes the change of PAW data.", "With spin–orbit coupling, Ir's spin density can point many ways within each atom, and r²SCAN has no unique form for that. The run with it takes the locally collinear form, which follows the spin's direction at each point. The gap and Ir's spin can depend strongly on that choice, and on the code. The projected form, which is our DFT code's default and takes only the spin along one axis, tends to give narrower gaps, and the multicollinear form wider ones. None is known to be the most accurate. We haven't tested this form's energies or densities of states against another code."], "on_the_method": {"known_error": "On compounds with a large volume per atom in our tests, it missed measured formation enthalpies by 0.06 eV per atom and volumes by 1.7% on average. Its competing phases and elements may have used any of our builds. Put on one zero, their energies agreed within 0.13 meV per atom in nine of ten, but about one magnetic run in fifty ended in another state."}}, "run_times": {"relaxation_and_ground_state": ["The learned potential PET-MAD, first guess at the structure, which DFT may not use (9 atoms): 15 s on 4 vCPUs (Intel Xeon).", "Our DFT code, r²SCAN+rVV10 single point, 6 runs (9 atoms): from 13 s (75 k-points, light settings) to 1.8 min (75 k-points, spin-polarised, light settings) on 4 vCPUs (Intel Xeon), summing to 3.7 min.", "Our DFT code, r²SCAN+rVV10 single point, 9 runs (spin-polarised): from 13 s (9 atoms, 7×7×7 k-mesh) to 4.5 min (36 atoms, 64 k-points) on 16 vCPUs, summing to 9.5 min.", "Our DFT code, r²SCAN+rVV10 relaxation, 7 runs (spin-polarised): from 18 s (9 atoms, 5×5×5 k-mesh, 6 steps) to 7.8 min (36 atoms, 36 k-points, 5 steps) on 16 vCPUs, summing to 11 min.", "Our DFT code, r²SCAN+rVV10 single point (18 atoms, 32 k-points, spin-polarised, light settings): 2.1 min on 4 vCPUs (Intel Xeon).", "Our DFT code, r²SCAN+rVV10 single point with band energies, 2 runs (18 atoms, 128 k-points, spin-polarised): 65 s (bands at 10 k-points) and 97 s (bands at 78 k-points) on 16 vCPUs (Intel Xeon).", "Our DFT code, r²SCAN+rVV10 single point with band energies (18 atoms, 24 k-points, bands at 9 k-points, spin-polarised): 46 s on 16 vCPUs (Intel Xeon).", "Our DFT code, r²SCAN+rVV10+SOC single point with band energies (18 atoms, 24 k-points, bands at 9 k-points, with a search for the band edges over many further k-points): 80 s on 16 vCPUs (Intel Xeon).", "Together these used 7.1 vCPU-hours."]}}